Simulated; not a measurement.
{"series": "Ag in the voids of amorphous Ta–Si–N with about 2.5 to 3 Ta to each Si", "what_changes": "the share of N", "about": "These values are gathered from the members' own records, and the series may have further members that aren't given here. A pair of members is compared in the methods that have both. The methods disagree on it if two put it in opposite orders, each by more than any stated margin, and it's otherwise too close to tell if one is within that margin. Signs are counted likewise. A percentage is null where the mean size is within the margin. Agreement between methods doesn't show that they're right.", "quantities": [{"quantity": "the mean solution energy of an extra atom that was put into a void, against its element, in eV", "methods_and_checks": ["Plane-wave PAW DFT, on paths that a learned potential proposed, in cells of 100 to 120 atoms that learned potentials quenched. The other methods are single points on them, and PBEsol's and RPBE's are scaled to their own volumes. This missed its check. It rests on three loose measurements of Cu's activation energy, with a mark of 25% on average. The last probably includes the energy of solution, and our mean top over the element is 58% under it. We found no value that we could use for amorphous Ta–N, Ta–Si–N, Ti–Si–N, W–N or a carbide. In 32 scored cases in metallic glasses the same barrier was on average 53% off, and too low in all. So these single hops' barriers and rates shouldn't be taken for those of long-range diffusion. No solution energy was checked. Sites differ, so in nitrides and carbides a case's mean solution energy has a standard error of about 0.24 eV (34% of its typical size), and its mean barrier one of 0.23 eV (18%). In other hosts those are 0.16 eV (26%) and 0.18 eV (16%)."], "members": [{"member": "amorphous Ta₇₅Si₂₅", "note": "In 2 of 6 places it took a host atom's site. Its record has doubts on 2 of 6 places.", "r²SCAN": 2.4, "PBEsol": 2.16, "RPBE": 2.28}, {"member": "amorphous Ta₅₀Si₂₀N₃₀", "note": "In 3 of 6 places it took a host atom's site. Its record has doubts on 2 of 6 places.", "r²SCAN": 1.24, "PBEsol": 1.02, "RPBE": 1.25}, {"member": "amorphous Ta₃₆Si₁₄N₅₀", "note": "Its record has doubts on 4 of 6 places.", "r²SCAN": 1.6, "PBEsol": 1.32, "RPBE": 1.72}], "agreement": {"margin": 0.05, "all methods": {"on_each_member's_sign": {"agree": 3, "disagree": 0}, "on_each_pair's_order": {"agree": 3, "disagree": 0}}, "PBEsol against r²SCAN": {"on_each_member's_sign": {"agree": 3, "disagree": 0}, "on_each_pair's_order": {"agree": 3, "disagree": 0}, "mean_difference": -0.247, "mean_absolute_difference_as_percent_of_the_mean_size": 14.1, "mean_absolute_difference_in_changes_between_members_as_percent_of_their_mean_size": 5.2}, "RPBE against r²SCAN": {"on_each_member's_sign": {"agree": 3, "disagree": 0}, "on_each_pair's_order": {"agree": 3, "disagree": 0}, "mean_difference": 0.00333, "mean_absolute_difference_as_percent_of_the_mean_size": 4.8, "mean_absolute_difference_in_changes_between_members_as_percent_of_their_mean_size": 20.7}}}, {"quantity": "the mean barrier of the lowest single hop that was found from where it came to rest, in eV", "methods_and_checks": ["Plane-wave PAW DFT, on paths that a learned potential proposed, in cells of 100 to 120 atoms that learned potentials quenched. The other methods are single points on them, and PBEsol's and RPBE's are scaled to their own volumes. This missed its check. It rests on three loose measurements of Cu's activation energy, with a mark of 25% on average. The last probably includes the energy of solution, and our mean top over the element is 58% under it. We found no value that we could use for amorphous Ta–N, Ta–Si–N, Ti–Si–N, W–N or a carbide. In 32 scored cases in metallic glasses the same barrier was on average 53% off, and too low in all. So these single hops' barriers and rates shouldn't be taken for those of long-range diffusion. No solution energy was checked. Sites differ, so in nitrides and carbides a case's mean solution energy has a standard error of about 0.24 eV (34% of its typical size), and its mean barrier one of 0.23 eV (18%). In other hosts those are 0.16 eV (26%) and 0.18 eV (16%)."], "members": [{"member": "amorphous Ta₇₅Si₂₅", "note": "In 2 of 6 places it took a host atom's site. Its record has doubts on 2 of 6 places.", "r²SCAN": 1.1, "PBEsol": 1.03, "RPBE": 1.01}, {"member": "amorphous Ta₅₀Si₂₀N₃₀", "note": "In 3 of 6 places it took a host atom's site. Its record has doubts on 2 of 6 places.", "r²SCAN": 1.75, "PBEsol": 1.8, "RPBE": 1.62}, {"member": "amorphous Ta₃₆Si₁₄N₅₀", "note": "Its record has doubts on 4 of 6 places.", "r²SCAN": 1.63, "PBEsol": 1.63, "RPBE": 1.35}], "agreement": {"margin": 0.05, "all methods": {"on_each_member's_sign": {"agree": 3, "disagree": 0}, "on_each_pair's_order": {"agree": 3, "disagree": 0}}, "PBEsol against r²SCAN": {"on_each_member's_sign": {"agree": 3, "disagree": 0}, "on_each_pair's_order": {"agree": 3, "disagree": 0}, "mean_difference": -0.00667, "mean_absolute_difference_as_percent_of_the_mean_size": 2.7, "mean_absolute_difference_in_changes_between_members_as_percent_of_their_mean_size": 18.5}, "RPBE against r²SCAN": {"on_each_member's_sign": {"agree": 3, "disagree": 0}, "on_each_pair's_order": {"agree": 3, "disagree": 0}, "mean_difference": -0.167, "mean_absolute_difference_as_percent_of_the_mean_size": 11.2, "mean_absolute_difference_in_changes_between_members_as_percent_of_their_mean_size": 29.2}}}, {"quantity": "the mean energy at that hop's top, against the guest's element, in eV", "methods_and_checks": ["Plane-wave PAW DFT, on paths that a learned potential proposed, in cells of 100 to 120 atoms that learned potentials quenched. The other methods are single points on them, and PBEsol's and RPBE's are scaled to their own volumes. This missed its check. It rests on three loose measurements of Cu's activation energy, with a mark of 25% on average. The last probably includes the energy of solution, and our mean top over the element is 58% under it. We found no value that we could use for amorphous Ta–N, Ta–Si–N, Ti–Si–N, W–N or a carbide. In 32 scored cases in metallic glasses the same barrier was on average 53% off, and too low in all. So these single hops' barriers and rates shouldn't be taken for those of long-range diffusion. No solution energy was checked. Sites differ, so in nitrides and carbides a case's mean solution energy has a standard error of about 0.24 eV (34% of its typical size), and its mean barrier one of 0.23 eV (18%). In other hosts those are 0.16 eV (26%) and 0.18 eV (16%)."], "members": [{"member": "amorphous Ta₇₅Si₂₅", "note": "In 2 of 6 places it took a host atom's site. Its record has doubts on 2 of 6 places.", "r²SCAN": 3.5, "PBEsol": 3.19, "RPBE": 3.29}, {"member": "amorphous Ta₅₀Si₂₀N₃₀", "note": "In 3 of 6 places it took a host atom's site. Its record has doubts on 2 of 6 places.", "r²SCAN": 3.0, "PBEsol": 2.82, "RPBE": 2.87}, {"member": "amorphous Ta₃₆Si₁₄N₅₀", "note": "Its record has doubts on 4 of 6 places.", "r²SCAN": 3.23, "PBEsol": 2.95, "RPBE": 3.07}], "agreement": {"margin": 0.05, "all methods": {"on_each_member's_sign": {"agree": 3, "disagree": 0}, "on_each_pair's_order": {"agree": 3, "disagree": 0}}, "PBEsol against r²SCAN": {"on_each_member's_sign": {"agree": 3, "disagree": 0}, "on_each_pair's_order": {"agree": 3, "disagree": 0}, "mean_difference": -0.257, "mean_absolute_difference_as_percent_of_the_mean_size": 7.9, "mean_absolute_difference_in_changes_between_members_as_percent_of_their_mean_size": 26.0}, "RPBE against r²SCAN": {"on_each_member's_sign": {"agree": 3, "disagree": 0}, "on_each_pair's_order": {"agree": 3, "disagree": 0}, "mean_difference": -0.167, "mean_absolute_difference_as_percent_of_the_mean_size": 5.1, "mean_absolute_difference_in_changes_between_members_as_percent_of_their_mean_size": 16.0}}}]}